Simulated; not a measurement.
{"formula": "FeTi2O2(PO4)2", "space_group": "P2_1/c", "property": "surface energy and band edges", "of": {"face": "(0 0 1)", "termination": "Ti, with 2 O at 0.20 Å beneath it as cut"}, "method": {"name": "r²SCAN+U (U = 2.5 eV on Fe and 1.4 eV on Ti) on a slab", "program": "dft"}, "notes": ["The cut breaks 11.0 Ti–O (1.91 to 2.18 Å) and 3.7 Fe–O (2.14 Å) bonds per nm², for the two new faces together.", "In the slab, the orbitals that have a U started from the crystal's own filling. The free atoms were slightly shaken. The outer ions' other fillings weren't searched, and one may lie lower.", "The slab is bare and stoichiometric. A learned potential (PET-OMat) chose its cut and starting positions, from which r²SCAN+U relaxed it.", "The remaining notes are on the crystal's structure and ground state.", "In our tests on oxides, the gap in r²SCAN with a U missed measured ones by 0.5 eV on average, and was about as often too wide as too narrow.", "r²SCAN+U can choose the wrong magnetic order, or give one to a crystal that really has none."], "caution": "Some of these results are doubtful; see the notes after them.", "structure": {"cell": {"a": 7.379, "b": 7.393, "c": 7.354, "beta": 119.22}, "sites": [["Fe", "2a", 0, 0, 0], ["Ti", "4e", 0.2668, 0.2239, 0.7911], ["P", "4e", 0.2475, 0.623, 0.9981], ["O", "4e", 0.0583, 0.7495, 0.9068], ["O", "4e", 0.2277, 0.0036, 0.3226], ["O", "4e", 0.2348, 0.1629, 1.0031], ["O", "4e", 0.2562, 0.5106, 0.1769], ["O", "4e", 0.441, 0.7409, 0.0778]], "relaxed_in": "r²SCAN+U (U = 2.5 eV on Fe and 1.4 eV on Ti)", "starting_structure": "a calculated one from the Materials Project", "slab": {"atoms": 60, "thickness_A": 12.8, "surface_cell": {"a": 7.38, "b": 7.39, "gamma": 90.0}}}, "values": {"surface_energy_J_per_m2": null, "ionisation_energy_eV": null, "electron_affinity_eV": null}, "ground_state": {"method": "r²SCAN+U", "program": "dft", "energy_above_hull_meV_per_atom": 0, "magnetic_order": "ferromagnetic", "kind_of_order_is_decided_in_this_method": false}, "notes_on_the_results": {"notes": ["The slab, or the cell that it's set against, may not have kept the crystal's state of spins and orbitals. So its figures are unreliable, and none is given as a value.", "The remaining notes are on the crystal's structure and ground state.", "The magnetic order is undecided, since the lowest states are too close to rank with confidence."], "on_the_method": {"known_error": "None applies, since it gives no value."}}, "run_times": {"this_property": ["The learned potential PET-OMat, first guess at the structure, which DFT may not use (30 atoms): 12 s on 4 vCPUs (AMD EPYC).", "The learned potential PET-OMat, screening and relaxations of candidate slabs, 4 runs: from 2.8 min (at most 96 atoms, 1 face) to 10 min (at most 96 atoms, 10 faces) on 16 vCPUs, summing to 22 min.", "r²SCAN+U relaxation in a fixed cell, 7 runs (spin-polarised): from 66 s (30 atoms, 36 k-points, 6 steps) to 6.2 min (60 atoms, 9 k-points, cell with vacuum, 9 steps) on 16 vCPUs (AMD EPYC), summing to 21 min.", "r²SCAN+U single point, 8 runs (spin-polarised): from 13 s (30 atoms, 36 k-points) to 1.7 min (90 atoms, 9 k-points, cell with vacuum) on 16 vCPUs (AMD EPYC), summing to 5.7 min.", "r²SCAN+U single point with band energies, 2 runs (spin-polarised): 11 s (30 atoms, 3×3×3 k-mesh, bands at 1 k-point) and 3.5 min (90 atoms, 9 k-points, bands at 20 k-points, cell with vacuum) on 16 vCPUs (AMD EPYC).", "HSE06 single point with band energies (30 atoms, 3×3×3 k-mesh, bands at 2 k-points, spin-polarised): 1.7 min on 16 vCPUs (AMD EPYC).", "HSE06 single point (60 atoms, 4 k-points, spin-polarised, cell with vacuum): 75 min on 16 vCPUs (AMD EPYC).", "Together these used 34 vCPU-hours.", "These runs were for 3 cuts of its faces together."]}}